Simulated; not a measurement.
{"series": "Capture at the levels of Re_Ga in zinc-blende GaP", "what_changes": "the charge", "about": "These values are gathered from the members' own records, and the series may have further members that aren't given here. A pair of members is compared in the methods that have both. The methods disagree on it if two put it in opposite orders, each by more than any stated margin, and it's otherwise too close to tell if one is within that margin. Signs are counted likewise. A percentage is null where the mean size is within the margin. Agreement between methods doesn't show that they're right.", "quantities": [{"quantity": "the level above the valence band, in eV", "methods_and_checks": ["DFT, in supercells of 120 to 224 sites, with the screened hybrid HSE06, r²SCAN with 1/ε∞ of exact exchange (DD-r²SCAN), the middle-range hybrid HISS and plain r²SCAN. Each has its own band edges and its own curves, along the line between the two charges' minima. A small v is a vacancy. HSE06's levels passed their lab check, missing 55 measured ones, mostly in Si, Ge and GaN, by 0.13 eV on average (10% of the gap), while HISS's and r²SCAN's failed it. HSE06's differences within a host missed by 0.14 eV, nearly their own mean size, its only three in oxides were about 0.4 eV too shallow, and no gate oxide or silicon nitride was checked."], "members": [{"member": "(+1/0)", "HSE06": 0.39, "DD-r²SCAN": 0.42, "HISS": 0.53, "r²SCAN": 0.18}, {"member": "(0/-1)", "HSE06": 1.81, "DD-r²SCAN": 1.82, "HISS": 2.04, "r²SCAN": 1.52}], "agreement": {"margin": 0.03, "all methods": {"on_each_member's_sign": {"agree": 2, "disagree": 0}, "on_each_pair's_order": {"agree": 1, "disagree": 0}}, "DD-r²SCAN against HSE06": {"on_each_member's_sign": {"agree": 2, "disagree": 0}, "on_each_pair's_order": {"agree": 1, "disagree": 0}, "mean_difference": 0.02, "mean_absolute_difference_as_percent_of_the_mean_size": 1.8, "mean_absolute_difference_in_changes_between_members_as_percent_of_their_mean_size": 1.4}, "HISS against HSE06": {"on_each_member's_sign": {"agree": 2, "disagree": 0}, "on_each_pair's_order": {"agree": 1, "disagree": 0}, "mean_difference": 0.185, "mean_absolute_difference_as_percent_of_the_mean_size": 16.8, "mean_absolute_difference_in_changes_between_members_as_percent_of_their_mean_size": 6.3}, "r²SCAN against HSE06": {"on_each_member's_sign": {"agree": 2, "disagree": 0}, "on_each_pair's_order": {"agree": 1, "disagree": 0}, "mean_difference": -0.25, "mean_absolute_difference_as_percent_of_the_mean_size": 22.7, "mean_absolute_difference_in_changes_between_members_as_percent_of_their_mean_size": 5.6}}}, {"quantity": "the mean of the two charges' relaxation energies, in eV", "methods_and_checks": ["DFT, in supercells of 120 to 224 sites, with the screened hybrid HSE06, r²SCAN with 1/ε∞ of exact exchange (DD-r²SCAN), the middle-range hybrid HISS and plain r²SCAN. Each has its own band edges and its own curves, along the line between the two charges' minima. A small v is a vacancy. These missed their lab check: 20 in HSE06, mostly in GaN, were too large by 0.17 eV on average (53% of their mean), as an offset and not a factor, though changes within a host were good to 28%."], "members": [{"member": "(+1/0)", "HSE06": 0.09, "DD-r²SCAN": 0.09, "HISS": 0.1, "r²SCAN": 0.08}, {"member": "(0/-1)", "HSE06": 0.17, "DD-r²SCAN": 0.17, "HISS": 0.18, "r²SCAN": 0.15}], "agreement": {"margin": 0.03, "all methods": {"on_each_member's_sign": {"agree": 2, "disagree": 0}, "on_each_pair's_order": {"agree": 1, "disagree": 0}}, "DD-r²SCAN against HSE06": {"on_each_member's_sign": {"agree": 2, "disagree": 0}, "on_each_pair's_order": {"agree": 1, "disagree": 0}, "mean_difference": 0.0, "mean_absolute_difference_as_percent_of_the_mean_size": 0.0, "mean_absolute_difference_in_changes_between_members_as_percent_of_their_mean_size": 0.0}, "HISS against HSE06": {"on_each_member's_sign": {"agree": 2, "disagree": 0}, "on_each_pair's_order": {"agree": 1, "disagree": 0}, "mean_difference": 0.01, "mean_absolute_difference_as_percent_of_the_mean_size": 7.7, "mean_absolute_difference_in_changes_between_members_as_percent_of_their_mean_size": 0.0}, "r²SCAN against HSE06": {"on_each_member's_sign": {"agree": 2, "disagree": 0}, "on_each_pair's_order": {"agree": 1, "disagree": 0}, "mean_difference": -0.015, "mean_absolute_difference_as_percent_of_the_mean_size": 11.5, "mean_absolute_difference_in_changes_between_members_as_percent_of_their_mean_size": 12.5}}}]}